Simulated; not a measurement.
{"formula": "C8H6Mn2O6S3", "space_group": "P2_1/m", "property": "refractive index and optical absorption", "method": {"name": "r²SCAN+rVV10 by independent particles, moved to HSE06's gap, without excitons, local fields, phonons or spin–orbit coupling", "program": "dft", "known_error": "In our tests on three crystals of molecules or rare-gas atoms the refractive index was 6 to 9% too high, partly because their relaxed cells are denser than the measured ones."}, "notes": ["The onsets rest on HSE06's gap, which is too narrow in such crystals, and leave out excitons, which lower a real edge and so take back much of that error, or reverse it. In our two tests, that gap lay 0.3 and 0.4 eV above the measured edge of absorption.", "Coordinates of k are in the reciprocal axes of the conventional cell.", "The remaining notes are on the crystal's structure and ground state.", "In a crystal of molecules, the gap in r²SCAN+rVV10 was typically 35 to 45% narrower than by G₀W₀ in our tests."], "structure": {"cell": {"a": 8.253, "b": 10.413, "c": 8.789, "beta": 113.69}, "sites": [["Mn", "2e", 0.1293, 0.25, 0.2537], ["Mn", "2e", 0.8229, 0.25, 0.8486], ["H", "4f", 0.2371, 0.5298, 0.8647], ["H", "4f", 0.2767, 0.6238, 0.713], ["H", "4f", 0.4343, 0.6243, 0.9247], ["C", "2e", 0.3639, 0.25, 0.3339], ["C", "2e", 0.8683, 0.25, 0.6659], ["C", "4f", 0.1423, 0.1232, 0.3937], ["C", "4f", 0.2944, 0.6182, 0.8422], ["C", "4f", 0.3363, 0.6257, 0.2317], ["O", "2e", 0.5162, 0.25, 0.3908], ["O", "2e", 0.9038, 0.25, 0.5524], ["O", "4f", 0.1589, 0.0397, 0.4845], ["O", "4f", 0.4408, 0.5456, 0.2835], ["S", "2e", 0.8201, 0.25, 0.1135], ["S", "4f", 0.0995, 0.1518, 0.0022]], "relaxed_in": "r²SCAN+rVV10", "starting_structure": "a measured one from the Crystallography Open Database"}, "values": {"refractive_index_at_long_wavelengths": 1.88, "electronic_permittivity": 3.52, "refractive_index_at_589_nm": 1.93, "refractive_index_at_589_nm_by_polarisation": {"at 33° from c": 1.9, "along b": 1.94, "at 57° from a": 1.95}, "birefringence_at_long_wavelengths": 0.042, "birefringence_at_589_nm": 0.052, "abbe_number": 22, "onset_of_direct_absorption_at_1_per_μm_eV": 3.78, "onset_above_band_gap_eV": 0.07, "onset_of_direct_absorption_at_10_per_μm_eV": 4.45, "direct_absorption_at_589_nm_per_μm": 0, "efficiency_of_an_ideal_solar_cell_0.5_μm_thick_by_direct_absorption_percent": 0.3}, "ground_state": {"method": "r²SCAN+rVV10", "program": "dft", "energy_above_hull_meV_per_atom": 307, "magnetic_order": "none"}, "notes_on_the_results": {"notes": ["Every transition is moved up by 1.27 eV, which makes the least direct gap 3.72 eV, as in HSE06. That is also its band gap, to within 0.02 eV.", "The transition across r²SCAN+rVV10's least direct gap, at the zone-boundary point k = (0, 0, 0.5), is forbidden or nearly so: its Kane energy 2|p|²/m is under 0.01 eV. The first transition at that point whose mean Kane energy is 1 eV or more lies 1.47 eV higher.", "Some polarisation reaches 1 per μm at 3.73 eV, and at 4.31 eV all of them do, a spread of 0.58 eV. The first polarisation lies along b and the last along a, 90° apart. In between, the strongest absorption falls back to 1.6 per μm, at 3.86 eV.", "Up to 11 eV, the mean ε₂, smoothed by 0.1 eV, has 5 peaks, of which the lowest in energy and the most prominent are 7.0 at 6.6 eV, 3.8 at 8.0 eV, 2.3 at 8.7 eV and 2.4 at 9.3 eV.", "The remaining notes are on the crystal's structure and ground state.", "Its volume ends 6% smaller than in the measured structure from which it began. The calculation leaves out thermal and zero-point expansion."]}, "run_times": {"this_property": ["HSE06 single point with band energies (50 atoms, 20 k-points, bands at 7 k-points): 60 s on 32 vCPUs (Intel Xeon).", "r²SCAN+rVV10 single point with independent-particle optics (50 atoms, 24 k-points, 290 bands, k·p interpolation between the k-points): 89 s on 16 vCPUs (Intel Xeon).", "r²SCAN+rVV10 single point with independent-particle optics (50 atoms, 24 k-points, 1 k-point for the optics, 91 empty bands): 49 s on 16 vCPUs (Intel Xeon).", "Together these used 69 vCPU-minutes."]}}